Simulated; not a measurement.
{"material": "amorphous SiO₂/largely crystalline HfO₂ with an oxide layer of 75% Rb and 25% U", "family": "dipole layers between amorphous silica and largely crystalline hafnia", "design": {"dopant": "Rb", "codopant": "U", "share": 25}, "added_cations_1e14_per_cm2": {"Rb": 5.44, "U": 1.81}, "method": "Learned potentials made this structure. NEP89 quenched the two films, and PET-MAD relaxed them, and then, with every mass set to 25 u, melted the middle of the stack at 5000 K, held it at 3200 K for 4.5 ps, cooled it to 1400 K in 9 ps and then to 100 K, and relaxed it. r²SCAN at 500 eV (PAW, Γ point, dipole correction) then relaxed it for up to 12 steps, towards 0.12 eV/Å. Atoms tagged 0 stayed where the potentials put them, and those tagged 2 moved as one body. The undoped stacks' and crystalline oxides' values were calculated beforehand in the DFT code, with the same PAW files. A threshold shift is the vacuum step of a blank, which is the same stack with a layer of HfO₂, less this stack's.", "check_against_measurements": "This method missed its check: for six elements, differences between mean shifts were 0.32 V off, where 0.25 was allowed and predicting no change gives 0.44. That supports a large change's direction, and not its size. The other quantities are unchecked. No measured shift was compared for Rb. No measured shift was compared for U.", "limits": "There is no silicon channel, gate metal or fixed charge, and the layer was put at the interface by hand. The potentials have no explicit long-range electrostatics. PET-MAD's energies favour large dipoles more than r²SCAN's do, so it probably exaggerates differences between layers. The slab's free faces can set its gap. The melt's height is fixed by an assumed volume for each oxide, which the added thickness mostly repeats.", "note": "This is one small glass. Its step scatters from glass to glass by 0.6 to 1.2 V, depending on the layer, so only the mean of many is a prediction. A state's shares are as the DFT code divides it among the atoms, and another division would give other shares.", "zero_of_the_shifts": "The blank only adds HfO₂ to HfO₂, which should shift nothing, yet its vacuum step lies 0.26 ± 0.05 V from that of the stack with no layer, for an unknown cause. So the zero of these shifts is unsure by about that much, and those from the blank were mostly more negative than the measured ones.", "threshold_shift_of_all_cells_V": {"mean": -1.321, "standard_error": 0.109, "cells": 113, "mean_from_the_stack_with_no_layer": -1.048}, "r2SCAN": {"vacuum_step_hafnia_less_silica_eV": 0.638, "slab_gap_eV": 1.92, "highest_filled_state_shares": {"O": 0.94, "Si": 0.0, "Hf": 0.06, "Rb": 0.0, "U": 0.0}, "lowest_empty_state_shares": {"O": 0.1, "Si": 0.0, "Hf": 0.0, "Rb": 0.0, "U": 0.89}, "threshold_shift_V": -2.027, "largest_force_left_eV_per_angstrom": 0.397, "dopants": {"Rb": {"effective_coordination_number": 6.81, "oxygen_bond_angstrom": 3.025, "share_of_its_oxygens_on_Si": 0.33, "share_of_its_oxygens_on_Hf": 0.58}, "U": {"effective_coordination_number": 4.29, "oxygen_bond_angstrom": 1.998, "share_of_its_oxygens_on_Si": 0.09, "share_of_its_oxygens_on_Hf": 0.64}}, "Si_O_Si_bridges": 47, "oxygens_on_one_Si": 2, "O_O_bonds": 0}, "structure_from_the_learned_potentials": {"cell_angstrom": [10.5, 10.5, 30.0], "elements": "O O O Si O O Si Si O O O O O O Si O O Si Si O O O Si O O Si Si Si Si O O O Si Si O O O O O O O O O Si O Si O O O O O O Si Si Si O Si O Si O Si O O Si O Si Si O O O O O O O Hf O O O Hf O O O Hf O O O O Hf Hf Hf O Hf Hf Hf O Hf Hf O Hf O Hf Hf O O O Hf Hf O O O O O Hf O O O Hf O O O Hf Hf O Hf O Hf Hf O O O O O O O O O Hf O O O O O O O Rb O Rb U O O O U O Rb Rb O Rb O Rb O O", "tags": "00101011101100111000011000001111010101111000110011001100011111110000110021212221121112122211212111211121221221111212221222212111111222112222121211111111111111111", "positions_angstrom": [[1.993, 1.491, 9.004], [4.124, 2.274, 7.607], [2.281, 8.971, 12.485], [9.264, 4.665, 6.082], [8.746, 8.765, 10.006], [5.684, 2.677, 5.575], [4.953, 10.075, 9.634], [3.738, 4.249, 11.231], [8.294, 0.723, 10.584], [8.797, 4.752, 7.637], [7.838, 8.306, 12.371], [0.822, 5.746, 9.846], [2.145, 7.383, 8.067], [10.11, 0.345, 8.759], [6.403, 5.408, 10.643], [10.289, 9.312, 12.263], [3.447, 3.622, 9.791], [0.971, 0.713, 7.996], [4.201, 2.12, 6.001], [4.209, 0.537, 5.639], [8.827, 8.846, 6.092], [4.415, 3.045, 12.062], [8.72, 10.241, 9.342], [0.707, 1.694, 6.713], [6.186, 9.282, 6.071], [2.077, 8.446, 6.834], [9.853, 7.606, 6.402], [4.667, 9.713, 6.46], [4.898, 1.53, 11.744], [4.949, 8.701, 12.852], [7.4, 4.692, 11.753], [6.581, 4.581, 9.258], [0.854, 7.152, 9.031], [8.761, 3.842, 11.46], [7.365, 2.613, 7.706], [4.858, 5.411, 11.122], [4.688, 10.034, 8.048], [3.746, 9.357, 10.43], [0.809, 6.806, 12.321], [0.984, 8.295, 10.184], [3.79, 0.565, 12.406], [10.065, 7.369, 8.028], [2.804, 2.816, 5.428], [7.881, 3.848, 8.624], [5.002, 1.143, 10.157], [7.936, 1.14, 12.116], [1.689, 9.894, 7.439], [1.978, 3.761, 7.705], [10.142, 4.562, 11.907], [6.922, 6.878, 10.37], [3.549, 8.567, 6.159], [7.71, 10.076, 8.095], [3.812, 9.408, 12.087], [0.913, 5.453, 11.439], [2.926, 2.761, 8.574], [8.186, 3.61, 5.409], [1.425, 3.113, 6.32], [6.286, 9.38, 10.256], [8.977, 9.114, 13.232], [8.421, 0.155, 13.287], [7.39, 8.338, 10.816], [8.775, 2.513, 12.363], [6.381, 1.428, 12.36], [0.978, 8.346, 11.798], [9.304, 6.249, 5.666], [7.235, 2.443, 6.084], [7.643, 9.903, 6.485], [7.726, 0.898, 5.793], [8.825, 3.454, 9.89], [2.286, 4.682, 11.814], [0.268, 4.088, 5.749], [0.856, 7.983, 5.85], [8.216, 4.783, 24.538], [1.578, 8.138, 20.112], [1.672, 3.03, 24.162], [9.298, 4.586, 21.004], [8.214, 1.283, 24.534], [0.2, 10.031, 22.777], [9.587, 8.28, 23.063], [3.597, 9.61, 18.759], [6.112, 10.307, 19.04], [0.198, 3.032, 22.775], [2.209, 8.35, 17.999], [7.405, 3.396, 15.332], [1.548, 4.751, 20.482], [2.923, 10.038, 22.579], [4.082, 8.305, 20.932], [1.673, 10.031, 24.164], [1.673, 6.529, 24.158], [6.923, 6.53, 24.166], [1.12, 10.096, 18.509], [5.402, 1.722, 19.317], [4.339, 8.283, 23.061], [2.59, 9.989, 20.495], [2.967, 8.283, 24.53], [7.685, 10.25, 20.398], [5.376, 8.413, 19.259], [3.324, 6.556, 18.677], [6.92, 3.03, 24.163], [1.682, 9.002, 16.232], [8.194, 3.108, 20.497], [10.434, 1.115, 19.185], [0.524, 1.282, 24.59], [6.023, 1.97, 17.456], [2.967, 4.78, 24.529], [9.586, 1.281, 23.063], [2.319, 2.918, 20.294], [5.776, 8.284, 24.591], [5.449, 3.03, 22.773], [6.962, 8.466, 20.549], [9.302, 1.34, 20.924], [5.524, 4.737, 16.994], [6.7, 6.673, 16.882], [2.925, 6.532, 22.575], [6.513, 3.72, 19.389], [5.451, 6.532, 22.776], [4.334, 1.28, 23.063], [0.526, 4.784, 24.588], [1.35, 1.081, 20.73], [8.174, 10.031, 22.58], [6.922, 10.031, 24.163], [9.585, 4.781, 23.063], [8.217, 8.281, 24.536], [4.871, 4.992, 18.956], [0.526, 8.278, 24.589], [2.543, 6.397, 20.585], [7.433, 3.424, 17.387], [1.192, 2.574, 18.695], [0.192, 7.519, 17.638], [3.925, 1.165, 20.76], [6.488, 6.036, 14.909], [8.173, 6.531, 22.58], [0.201, 6.53, 22.769], [5.775, 4.781, 24.588], [6.18, 6.5, 18.956], [4.202, 5.062, 20.876], [4.338, 4.781, 23.059], [5.773, 1.28, 24.589], [2.92, 3.026, 22.576], [2.966, 1.282, 24.538], [8.148, 5.288, 17.337], [8.171, 3.034, 22.579], [8.824, 2.507, 18.602], [5.453, 10.032, 22.77], [1.102, 1.425, 11.912], [9.392, 8.482, 14.606], [3.637, 7.525, 14.82], [9.937, 9.109, 16.844], [4.827, 2.459, 14.846], [3.863, 3.13, 18.97], [3.996, 4.979, 14.166], [5.599, 4.173, 14.729], [9.612, 0.347, 16.346], [6.382, 10.403, 15.669], [9.485, 5.667, 14.876], [5.246, 8.074, 17.177], [2.765, 1.475, 16.616], [9.07, 9.984, 18.994], [8.992, 6.77, 19.671], [8.074, 8.17, 16.957], [6.746, 1.552, 20.781]]}, "structure_after_r2SCAN": {"cell_angstrom": [10.5, 10.5, 30.0], "elements": "O O O Si O O Si Si O O O O O O Si O O Si Si O O O Si O O Si Si Si Si O O O Si Si O O O O O O O O O Si O Si O O O O O O Si Si Si O Si O Si O Si O O Si O Si Si O O O O O O O Hf O O O Hf O O O Hf O O O O Hf Hf Hf O Hf Hf Hf O Hf Hf O Hf O Hf Hf O O O Hf Hf O O O O O Hf O O O Hf O O O Hf Hf O Hf O Hf Hf O O O O O O O O O Hf O O O O O O O Rb O Rb U O O O U O Rb Rb O Rb O Rb O O", "tags": "00101011101100111000011000001111010101111000110011001100011111110000110021212221121112122211212111211121221221111212221222212111111222112222121211111111111111111", "positions_angstrom": [[1.993, 1.491, 9.004], [4.124, 2.274, 7.607], [2.014, 9.13, 12.409], [9.264, 4.665, 6.082], [8.618, 8.751, 10.014], [5.684, 2.677, 5.575], [4.787, 10.04, 9.647], [3.768, 4.128, 11.267], [8.259, 0.724, 10.568], [8.797, 4.752, 7.637], [7.514, 8.283, 12.337], [0.88, 5.739, 9.818], [2.145, 7.383, 8.067], [10.11, 0.345, 8.759], [6.497, 5.374, 10.685], [10.002, 9.098, 12.475], [3.496, 3.612, 9.785], [0.971, 0.713, 7.996], [4.201, 2.12, 6.001], [4.209, 0.537, 5.639], [8.827, 8.846, 6.092], [4.013, 2.792, 12.184], [8.715, 10.24, 9.354], [0.707, 1.694, 6.713], [6.186, 9.282, 6.071], [2.077, 8.446, 6.834], [9.853, 7.606, 6.402], [4.667, 9.713, 6.46], [4.788, 1.397, 11.752], [4.456, 8.062, 12.781], [7.709, 4.858, 11.661], [6.612, 4.575, 9.277], [0.854, 7.152, 9.031], [8.915, 3.797, 11.4], [7.365, 2.613, 7.706], [5.065, 5.058, 11.339], [4.688, 10.034, 8.048], [3.615, 9.226, 10.389], [0.741, 6.773, 12.283], [0.804, 8.297, 10.193], [4.033, 0.217, 12.514], [10.065, 7.369, 8.028], [2.804, 2.816, 5.428], [7.881, 3.848, 8.624], [4.735, 1.106, 10.152], [7.862, 1.175, 12.08], [1.689, 9.894, 7.439], [1.978, 3.761, 7.705], [10.364, 4.364, 11.812], [6.689, 6.903, 10.302], [3.549, 8.567, 6.159], [7.71, 10.076, 8.095], [3.627, 9.154, 12.061], [0.995, 5.44, 11.416], [2.926, 2.761, 8.574], [8.186, 3.61, 5.409], [1.425, 3.113, 6.32], [6.154, 9.446, 10.279], [8.591, 9.034, 13.31], [8.165, 0.129, 13.258], [7.223, 8.34, 10.764], [8.754, 2.513, 12.367], [6.32, 1.635, 12.169], [0.747, 8.345, 11.82], [9.304, 6.249, 5.666], [7.235, 2.443, 6.084], [7.643, 9.903, 6.485], [7.726, 0.898, 5.793], [8.864, 3.388, 9.837], [2.46, 4.896, 11.792], [0.268, 4.088, 5.749], [0.856, 7.983, 5.85], [6.901, 3.844, 24.754], [0.255, 7.228, 20.317], [0.357, 2.091, 24.378], [8.0, 3.654, 21.208], [6.899, 0.345, 24.75], [-1.115, 9.092, 22.993], [8.272, 7.342, 23.279], [2.258, 8.683, 18.975], [4.784, 9.385, 19.319], [-1.117, 2.094, 22.991], [0.984, 7.375, 18.068], [5.926, 2.414, 15.536], [0.316, 3.81, 20.663], [1.608, 9.099, 22.795], [2.781, 7.346, 21.145], [0.358, 9.092, 24.38], [0.358, 5.591, 24.374], [5.608, 5.592, 24.382], [-0.278, 9.141, 18.388], [4.108, 0.802, 19.586], [3.024, 7.344, 23.276], [1.308, 8.987, 20.744], [1.652, 7.344, 24.746], [6.377, 9.299, 20.636], [4.08, 7.477, 19.468], [2.092, 5.65, 18.882], [5.604, 2.092, 24.379], [0.86, 7.942, 16.287], [6.902, 2.173, 20.724], [9.072, 0.202, 19.269], [-0.791, 0.343, 24.806], [4.711, 1.026, 17.702], [1.652, 3.842, 24.745], [8.271, 0.342, 23.279], [1.001, 1.936, 20.484], [4.46, 7.346, 24.807], [4.134, 2.091, 22.988], [5.67, 7.507, 20.74], [8.017, 0.409, 21.083], [4.214, 3.797, 17.218], [5.42, 5.773, 17.05], [1.61, 5.594, 22.79], [5.223, 2.8, 19.601], [4.136, 5.594, 22.992], [3.019, 0.342, 23.279], [-0.789, 3.845, 24.804], [0.028, 0.034, 20.78], [6.859, 9.093, 22.795], [5.607, 9.092, 24.379], [8.27, 3.843, 23.279], [6.902, 7.342, 24.752], [3.586, 4.082, 19.202], [-0.789, 7.34, 24.805], [1.261, 5.49, 20.794], [6.108, 2.508, 17.599], [-0.112, 1.632, 18.861], [-1.044, 6.687, 17.655], [2.608, 0.246, 20.988], [5.071, 5.138, 15.118], [6.858, 5.592, 22.796], [-1.114, 5.592, 22.985], [4.459, 3.842, 24.803], [4.918, 5.578, 19.114], [2.946, 4.189, 21.095], [3.023, 3.842, 23.274], [4.458, 0.342, 24.805], [1.605, 2.088, 22.792], [1.65, 0.344, 24.754], [6.855, 4.36, 17.469], [6.856, 2.096, 22.795], [7.517, 1.611, 18.797], [4.138, 9.093, 22.986], [1.259, 1.531, 13.287], [8.66, 8.361, 14.722], [2.751, 6.855, 14.622], [8.641, 8.347, 17.067], [3.287, 1.553, 15.013], [2.568, 2.215, 19.218], [2.488, 4.048, 14.586], [4.148, 3.269, 15.028], [8.254, -0.332, 16.878], [5.236, 9.652, 15.713], [8.223, 5.157, 15.094], [4.078, 7.238, 17.38], [1.63, 0.336, 16.978], [7.755, 8.962, 19.219], [7.784, 5.828, 19.819], [6.901, 7.208, 16.772], [5.456, 0.623, 21.028]]}, "run_times": ["melt and quench of 2 cells with the learned potential PET-MAD, 64 runs (161 atoms): 2,244 to 7,553 s each on 4 vCPUs (AMD EPYC, Intel Xeon).", "r²SCAN relaxation, 122 runs (161 atoms): 326 to 2,683 s each on 16 vCPUs (AMD EPYC, Intel Xeon).", "HSE06 single point, 2 runs (161 atoms): 611 to 837 s each on 16 vCPUs (AMD EPYC)."]}